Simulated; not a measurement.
{"formula": "Li2CaSiO4", "space_group": "I-42m", "property": "Pockels effect", "method": {"name": "r²SCAN perturbation theory for χ⁽²⁾, the Raman tensors, the Born charges and the vibrations at Γ, in a clamped cell at 0 K and at low optical frequency", "program": "The DFT code, with our own scripts for combining those by Veithen, Gonze and Ghosez's formula", "known_error": "In our tests on ten bulk crystals with gaps over 1.5 eV in r²SCAN, a main entry was typically 16% from the measured one and 0.6 to 1.3 times it, but three or four times off against films of AlN and GaN, and other entries were rougher."}, "notes": ["r is in Voigt's notation, with x, y and z along a, b and c. Symmetry gives the entries that aren't listed, and all change sign in the inverted crystal.", "Each largest value is over all polarisations of the light and directions of the field. The field's sense, which isn't given, is the one that makes r positive, and its parts' signs follow that.", "A field E changes the refractive index n by −n³rE/2.", "A direction in square brackets is a lattice vector's.", "The remaining notes are on the crystal's structure and ground state.", "The gap in r²SCAN is typically 20 to 30% too narrow, by our tests."], "structure": {"cell": {"a": 5.029, "c": 6.459}, "sites": [["Li", "4d", 0, 0.5, 0.25], ["Ca", "2a", 0, 0, 0], ["Si", "2b", 0, 0, 0.5], ["O", "8i", 0.1905, 0.1905, 0.3571]], "relaxed_in": "r²SCAN", "starting_structure": "a measured one from the Crystallography Open Database"}, "values": {"largest_r_pm_per_V": 0.68, "largest_n3r_pm_per_V": 3.29, "largest_n3r_over_the_permittivity_along_the_field_pm_per_V": 0.28, "of_the_largest_r": {"light_polarised": "along [110]", "field": "along c", "electrons_part_pm_per_V": 0.21, "ions_part_pm_per_V": 0.46, "clamped_permittivity_along_the_field": 11.9, "vibrations_that_give_most": [{"frequency_cm-1": 194, "part_pm_per_V": 0.99, "kinetic_energy": "69% on Ca and 25% on O"}, {"frequency_cm-1": 872, "part_pm_per_V": -0.45, "kinetic_energy": "59% on O and 40% on Si"}, {"frequency_cm-1": 376, "part_pm_per_V": -0.24, "kinetic_energy": "89% on Li"}]}, "of_the_largest_n3r_over_the_permittivity": {"light_polarised": "at θ = 78° from z and φ = 45° from x", "field": "at θ = 27° from z and φ = 45° from x", "refractive_index": 1.697, "r_pm_per_V": 0.63, "electrons_part_pm_per_V": 0.22, "ions_part_pm_per_V": 0.41, "clamped_permittivity_along_the_field": 11.1, "vibrations_that_give_most": [{"frequency_cm-1": 194, "part_pm_per_V": 0.84, "kinetic_energy": "69% on Ca and 25% on O"}, {"frequency_cm-1": 872, "part_pm_per_V": -0.39, "kinetic_energy": "59% on O and 40% on Si"}]}, "r_pm_per_V": {"r63": 0.68, "r41": 0.28}, "electrons_parts_pm_per_V": {"r63": 0.21, "r41": 0.21}, "ions_parts_pm_per_V": {"r63": 0.46, "r41": 0.07}, "refractive_indices_for_light_polarised": {"across c": 1.696, "along c": 1.717}}, "ground_state": {"method": "r²SCAN", "program": "dft", "energy_above_hull_meV_per_atom": 0, "magnetic_order": "none"}, "notes_on_the_results": {"notes": ["The electrons' response keeps r²SCAN's own gap, which is about 6.2 eV on its k-mesh, though a mesh can miss the band edges. The cell is clamped, as above its acoustic resonances, so the part that a piezoelectric strain adds is left out.", "The product n³r is largest for about the same light and field as r."]}, "run_times": {"this_property": ["r²SCAN DFPT Raman tensors and χ⁽²⁾ with their ground state (8 atoms, 4×4×4 k-mesh, further k-points of its own for the field's response): 9 s on 16 vCPUs (AMD EPYC).", "r²SCAN DFPT Γ-point phonons, permittivity and Born charges with their ground state (8 atoms, 5×5×5 k-mesh, further k-points of its own for the field's response): 25 s on 4 vCPUs (AMD EPYC).", "Together these used 4.1 vCPU-minutes."]}}